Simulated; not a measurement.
{"formula": "SrCuSi4O10", "space_group": "P4/ncc", "property": "phonon spectrum", "method": {"name": "harmonic phonons by finite displacements in r²SCAN", "program": "The DFT code for the forces and phonopy 4.13 for the interpolation, with our own scripts for the force constants and sums", "known_error": "In our tests of r²SCAN on magnetic insulators, mostly with a U, the highest optical frequency at Γ, without any longitudinal shift, was typically 1% from the measured one and at worst 35% (17 crystals), and the entropy, which lacks the spins' part, up to 22% too low (4)."}, "notes": ["The force constants are from frozen waves at 6 distinct wavevectors, on a superlattice that is at least 14 Å across.", "The LO–TO splitting is from Born charges and ε∞ found by perturbation theory with PBEsol+U, on the crystal as relaxed in PBEsol+U, with a U of 7 eV on Cu, so the longitudinal modes and the highest frequency are less sure than the rest.", "The sums over the modes are given whether or not the crystal survives to each temperature, and leave out anharmonicity, thermal expansion and the spins' part.", "An instability between the calculated wavevectors could be missed, as could a weak one to a uniform strain.", "The Debye temperature is that of a Debye spectrum with the same mean frequency, and can lie far from the usual one, which rests on the sound waves.", "The dispersion's lines are in the reciprocal axes of the conventional cell, and run from Γ up to the wave that doubles the primitive cell. A point with * is interpolated, which is least sure for the lowest branches, and can make a real mode imaginary. At ζ = 0 the longitudinal modes have their shift for that direction. Only the lowest and the highest modes are listed, and … stands for the rest.", "The remaining notes are on the crystal's structure and ground state.", "r²SCAN can choose the wrong magnetic order, or give one to a crystal that really has none."], "caution": "The crystal's structure or ground state is in some doubt; see the notes after the results.", "structure": {"origin_choice": 2, "cell": {"a": 7.378, "c": 15.669}, "sites": [["Sr", "4b", 0.75, 0.25, 0], ["Cu", "4c", 0.25, 0.25, 0.0887], ["Si", "16g", 0.008, 0.069, 0.3495], ["O", "8f", 0.5341, 0.4659, 0.25], ["O", "16g", -0.0013, 0.2132, 0.8695], ["O", "16g", 0.0158, 0.1356, 0.0863]], "relaxed_in": "r²SCAN", "starting_structure": "a measured one from the Crystallography Open Database"}, "values": {"has_imaginary_modes": false, "highest_frequency_cm-1": 1292, "optical_frequencies_at_gamma_cm-1": [40, 40, 56, 56, 57, 60, 62, 63, 68, 74, 74, 76, 80, 80, 88, 88, 94, 94, 94, 101, 101, 119, 124, 124, 129, 129, 130, 132, 133, 133, 133, 141, 147, 153, 154, 156, 156, 156, 161, 161, 180, 181, 183, 217, 220, 223, 227, 233, 233, 234, 234, 235, 236, 251, 251, 254, 254, 281, 281, 281, 292, 292, 292, 292, 302, 302, 306, 319, 319, 323, 325, 325, 325, 325, 328, 337, 337, 342, 344, 344, 350, 350, 352, 372, 373, 374, 374, 380, 391, 400, 400, 401, 401, 412, 414, 418, 420, 420, 420, 422, 422, 424, 424, 424, 431, 431, 431, 431, 444, 453, 464, 469, 472, 472, 473, 473, 475, 489, 493, 517, 517, 528, 528, 543, 556, 561, 568, 575, 591, 591, 593, 593, 614, 651, 653, 655, 655, 656, 656, 752, 752, 753, 753, 756, 767, 767, 778, 782, 792, 972, 974, 994, 996, 1000, 1000, 1000, 1000, 1009, 1009, 1010, 1010, 1019, 1019, 1021, 1022, 1055, 1055, 1055, 1055, 1056, 1056, 1074, 1079, 1089, 1100, 1103, 1103, 1105, 1105, 1107, 1107, 1151, 1152, 1168, 1168, 1174, 1174, 1201, 1291], "frequencies_at_zone_boundary_cm-1": {"Z": [27, 27, 27, 27, 50, 50, 59, 59, 67, 67, 67, 67, 68, 68, 75, 75, 82, 82, 82, 82, 100, 100, 100, 100, 123, 123, 127, 127, 130, 130, 130, 130, 134, 134, 148, 148, 149, 149, 159, 159, 159, 159, 171, 171, 190, 190, 220, 220, 228, 228, 234, 234, 234, 234, 235, 235, 253, 253, 253, 253, 289, 289, 289, 289, 293, 293, 293, 293, 293, 293, 323, 323, 323, 323, 324, 324, 326, 326, 341, 341, 341, 341, 348, 348, 351, 351, 373, 373, 374, 374, 386, 386, 400, 400, 400, 400, 413, 413, 420, 420, 422, 422, 422, 422, 422, 422, 431, 431, 431, 431, 431, 431, 460, 460, 472, 472, 472, 472, 472, 472, 492, 492, 523, 523, 523, 523, 558, 558, 566, 566, 592, 592, 592, 592, 616, 616, 652, 652, 655, 655, 655, 655, 753, 753, 753, 753, 759, 759, 775, 775, 787, 787, 973, 973, 995, 995, 1000, 1000, 1000, 1000, 1010, 1010, 1010, 1010, 1020, 1020, 1022, 1022, 1055, 1055, 1055, 1055, 1056, 1056, 1079, 1079, 1097, 1097, 1104, 1104, 1104, 1104, 1107, 1107, 1152, 1152, 1171, 1171, 1171, 1171, 1291, 1291], "X": [32, 32, 45, 45, 70, 70, 73, 73, 79, 79, 83, 83, 86, 86, 95, 95, 107, 107, 115, 115, 117, 117, 125, 125, 127, 127, 132, 132, 138, 138, 139, 139, 143, 143, 144, 144, 153, 153, 156, 156, 164, 164, 167, 167, 184, 184, 193, 193, 202, 202, 205, 205, 237, 237, 240, 240, 244, 244, 255, 255, 264, 264, 267, 267, 282, 282, 283, 283, 285, 285, 303, 303, 319, 319, 325, 325, 336, 336, 340, 340, 366, 366, 367, 367, 372, 372, 374, 374, 384, 384, 386, 386, 392, 392, 393, 393, 406, 406, 409, 409, 423, 423, 424, 424, 432, 432, 433, 433, 449, 449, 449, 449, 465, 465, 471, 471, 481, 481, 496, 496, 497, 497, 500, 500, 527, 527, 542, 542, 565, 565, 566, 566, 603, 603, 603, 603, 649, 649, 662, 662, 716, 716, 717, 717, 754, 754, 759, 759, 766, 766, 768, 768, 985, 985, 986, 986, 1001, 1001, 1002, 1002, 1010, 1010, 1011, 1011, 1043, 1043, 1047, 1047, 1049, 1049, 1049, 1049, 1063, 1063, 1067, 1067, 1105, 1105, 1106, 1106, 1113, 1113, 1134, 1134, 1160, 1160, 1164, 1164, 1190, 1190, 1220, 1220], "M": [46, 46, 55, 55, 74, 74, 90, 90, 91, 91, 92, 92, 99, 99, 102, 102, 104, 104, 108, 108, 117, 117, 118, 118, 126, 126, 134, 134, 138, 138, 141, 141, 143, 143, 156, 156, 161, 161, 161, 161, 174, 174, 180, 180, 188, 188, 189, 189, 208, 208, 209, 209, 229, 229, 233, 233, 238, 238, 251, 251, 266, 266, 267, 267, 270, 270, 278, 278, 279, 279, 296, 296, 310, 310, 314, 314, 321, 321, 325, 325, 382, 382, 382, 382, 383, 383, 386, 386, 389, 389, 392, 392, 394, 394, 394, 394, 407, 407, 412, 412, 412, 412, 415, 415, 434, 434, 434, 434, 449, 449, 453, 453, 469, 469, 469, 469, 479, 479, 503, 503, 509, 509, 514, 514, 518, 518, 542, 542, 542, 542, 544, 544, 616, 616, 623, 623, 659, 659, 678, 678, 719, 719, 720, 720, 742, 742, 744, 744, 749, 749, 760, 760, 993, 993, 995, 995, 1006, 1006, 1008, 1008, 1008, 1008, 1010, 1010, 1034, 1034, 1038, 1038, 1047, 1047, 1048, 1048, 1056, 1056, 1058, 1058, 1112, 1112, 1120, 1120, 1126, 1126, 1130, 1130, 1173, 1173, 1176, 1176, 1188, 1188, 1193, 1193], "R": [49, 49, 49, 49, 65, 65, 65, 65, 80, 80, 80, 80, 91, 91, 91, 91, 107, 107, 107, 107, 122, 122, 122, 122, 129, 129, 129, 129, 139, 139, 139, 139, 146, 146, 146, 146, 154, 154, 154, 154, 165, 165, 165, 165, 189, 189, 189, 189, 203, 203, 203, 203, 240, 240, 240, 240, 248, 248, 248, 248, 266, 266, 266, 266, 284, 284, 284, 284, 292, 292, 292, 292, 323, 323, 323, 323, 338, 338, 338, 338, 366, 366, 366, 366, 373, 373, 373, 373, 385, 385, 385, 385, 392, 392, 392, 392, 408, 408, 408, 408, 424, 424, 424, 424, 433, 433, 433, 433, 449, 449, 449, 449, 468, 468, 468, 468, 486, 486, 486, 486, 499, 499, 499, 499, 537, 537, 537, 537, 565, 565, 565, 565, 603, 603, 603, 603, 655, 655, 655, 655, 717, 717, 717, 717, 757, 757, 757, 757, 766, 766, 766, 766, 986, 986, 986, 986, 1002, 1002, 1002, 1002, 1011, 1011, 1011, 1011, 1045, 1045, 1045, 1045, 1049, 1049, 1049, 1049, 1065, 1065, 1065, 1065, 1106, 1106, 1106, 1106, 1119, 1119, 1119, 1119, 1162, 1162, 1162, 1162, 1208, 1208, 1208, 1208], "A": [61, 61, 61, 61, 73, 73, 73, 73, 94, 94, 94, 94, 97, 97, 97, 97, 109, 109, 109, 109, 122, 122, 122, 122, 122, 122, 122, 122, 140, 140, 140, 140, 152, 152, 152, 152, 161, 161, 161, 161, 177, 177, 177, 177, 188, 188, 188, 188, 209, 209, 209, 209, 231, 231, 231, 231, 244, 244, 244, 244, 267, 267, 267, 267, 275, 275, 275, 275, 286, 286, 286, 286, 313, 313, 313, 313, 323, 323, 323, 323, 382, 382, 382, 382, 384, 384, 384, 384, 391, 391, 391, 391, 393, 393, 393, 393, 409, 409, 409, 409, 414, 414, 414, 414, 434, 434, 434, 434, 451, 451, 451, 451, 469, 469, 469, 469, 487, 487, 487, 487, 511, 511, 511, 511, 534, 534, 534, 534, 543, 543, 543, 543, 619, 619, 619, 619, 669, 669, 669, 669, 719, 719, 719, 719, 743, 743, 743, 743, 755, 755, 755, 755, 994, 994, 994, 994, 1007, 1007, 1007, 1007, 1009, 1009, 1009, 1009, 1036, 1036, 1036, 1036, 1048, 1048, 1048, 1048, 1057, 1057, 1057, 1057, 1118, 1118, 1118, 1118, 1124, 1124, 1124, 1124, 1181, 1181, 1181, 1181, 1186, 1186, 1186, 1186]}, "dispersion_cm-1": {"(ζ, 0, 0)": {"ζ = 0": [0, 0, 0, 40, 40, 56, 56, 57, 60, 62, 63, 68, 74, 74, 76, 80, 80, 88, 88, 94, "…", 1168, 1174, 1174, 1181, 1201, 1291], "ζ = 1/4*": [26, 43, 44, 47, 47, 57, 60, 64, 65, 66, 72, 75, 80, 81, 84, "…", 1171, 1184, 1187, 1197, 1264], "ζ = 1/2": [32, 32, 45, 45, 70, 70, 73, 73, 79, 79, 83, 83, 86, 86, 95, 95, 107, 107, 115, 115, 117, 117, 125, 125, 127, 127, 132, 132, 138, 138, "…", 1134, 1134, 1160, 1160, 1164, 1164, 1190, 1190, 1220, 1220]}, "(ζ, ζ, 0)": {"ζ = 0": [0, 0, 0, 40, 40, 56, 56, 57, 60, 62, 63, 68, 74, 74, 76, 80, 80, 88, 88, 94, "…", 1168, 1174, 1174, 1181, 1201, 1291], "ζ = 1/4*": [34, 43, 43, 49, 56, 58, 63, 67, 67, 72, 74, 77, 82, 87, 93, "…", 1180, 1181, 1184, 1193, 1245], "ζ = 1/2": [46, 46, 55, 55, 74, 74, 90, 90, 91, 91, 92, 92, 99, 99, 102, 102, 104, 104, 108, 108, 117, 117, 118, 118, 126, 126, 134, 134, 138, 138, "…", 1130, 1130, 1173, 1173, 1176, 1176, 1188, 1188, 1193, 1193]}, "(0, 0, ζ)": {"ζ = 0": [0, 0, 0, 40, 40, 56, 56, 58, 60, 62, 63, 68, 74, 74, 76, 80, 80, 88, 88, 94, 94, 94, 101, 101, "…", 1152, 1168, 1168, 1174, 1174, 1288, 1291], "ζ = 1/4*": [15, 15, 31, 36, 36, 53, 54, 60, 60, 61, 72, 73, 73, 73, 73, 80, 80, 84, 86, 86, 97, 97, "…", 1152, 1169, 1169, 1173, 1173, 1290, 1292], "ζ = 1/2": [27, 27, 27, 27, 50, 50, 59, 59, 67, 67, 67, 67, 68, 68, 75, 75, 82, 82, 82, 82, 100, 100, 100, 100, 123, 123, 127, 127, 130, 130, 130, 130, 134, 134, 148, 148, 149, 149, 159, 159, 159, 159, "…", 1104, 1104, 1104, 1104, 1107, 1107, 1152, 1152, 1171, 1171, 1171, 1171, 1291, 1291]}}, "density_of_states": {"bin_width_cm-1": 100, "percent_of_modes": [9, 16, 12, 13, 14, 6, 4, 6, 0, 3, 10, 7, 1]}, "mean_frequency_cm-1": 493, "mean_frequency_by_element_cm-1": {"Sr": 132, "Cu": 225, "Si": 604, "O": 511}, "debye_temperature_of_the_mean_frequency_K": 945, "widest_gap_cm-1": 180, "branch_groups": [{"branches": 152, "range_cm-1": [0, 792], "kinetic_energy_percent": {"O": 60, "Si": 25}}, {"branches": 32, "range_cm-1": [972, 1137], "kinetic_energy_percent": {"O": 72, "Si": 28}}, {"branches": 8, "range_cm-1": [1151, 1292], "kinetic_energy_percent": {"O": 81, "Si": 19}}], "zero_point_energy_meV_per_atom": 91.6, "vibrational_free_energy_meV_per_atom": {"50 K": 91, "100 K": 90, "200 K": 81, "298 K": 67, "600 K": -9, "1000 K": -160}, "vibrational_entropy_J_per_K_mol_atoms": {"50 K": 1.5, "100 K": 4.7, "200 K": 11.3, "298 K": 17.1, "600 K": 30.4, "1000 K": 42.0}, "isochoric_heat_capacity_J_per_K_mol_atoms": {"50 K": 2.9, "100 K": 6.7, "200 K": 12.5, "298 K": 16.2, "600 K": 21.5, "1000 K": 23.5}, "isochoric_specific_heat_at_298_K_J_per_g_K": 0.612, "mean_on_site_force_constant_N_per_m": {"Sr": 110, "Cu": 250, "Si": 769, "O": 366}, "rms_displacement_along_one_axis_at_298_K_Å": {"Sr": 0.094, "Cu": 0.082, "Si": 0.08, "O": 0.125}, "rms_displacement_along_one_axis_at_0_K_Å": {"Sr": 0.042, "Cu": 0.04, "Si": 0.042, "O": 0.064}, "rms_displacement_by_axis_at_298_K_Å": {"Sr": {"c": 0.089, "perpendicular to c": 0.096}, "Cu": {"c": 0.105, "perpendicular to c": 0.068}, "Si": {"c": 0.09, "perpendicular to c": 0.074}, "O": {"c": 0.135, "perpendicular to c": 0.119}}}, "ground_state": {"method": "r²SCAN", "program": "dft", "energy_above_hull_meV_per_atom": 5, "magnetic_order": "ferromagnetic", "kind_of_order_is_decided_in_this_method": false}, "notes_on_the_results": {"notes": ["The optical frequencies at Γ are without the shift of the longitudinal modes, which takes none above the highest.", "The zone's boundary is listed only where a wave doubles the cell. The softest mode there has 41% of its kinetic energy on O, 27% on Si, 18% on Sr and 14% on Cu, and moves the atoms mostly perpendicular to c. O moves furthest.", "The forces are those of its calculated ferromagnetic order at 0 K.", "The remaining notes are on the crystal's structure and ground state.", "The magnetic order is undecided, since the lowest states are too close to rank with confidence.", "Without a U, the gap in r²SCAN of a compound with moments on an open d shell can be several times too narrow."]}, "run_times": {"this_property": ["r²SCAN single point, 113 runs (spin-polarised): from 91 s (64 atoms, 64 k-points) to 13 min (128 atoms, 32 k-points) on 16 vCPUs, summing to 11 h.", "PBEsol+U single point, 3 runs (64 atoms, spin-polarised): from 21 s (18 k-points) to 27 s (75 k-points) on 16 vCPUs (AMD EPYC), summing to 69 s.", "PBEsol+U search for the lowest filling of the orbitals (64 atoms, 4 k-points, spin-polarised, light settings): 5.7 min on 4 vCPUs (AMD EPYC).", "PBEsol+U relaxation (64 atoms, 18 k-points, spin-polarised, 6 steps): 37 s on 16 vCPUs (AMD EPYC).", "PBEsol+U single point with band energies, 2 runs (64 atoms, 75 k-points, spin-polarised): 40 s (bands at 7 k-points) and 58 s (bands at 16 k-points) on 16 vCPUs (AMD EPYC).", "PBEsol+U DFPT permittivity and Born charges with their ground state (64 atoms, 18 k-points, 32-point k-mesh for the field's response in a reduced basis, spin-polarised): 7.2 min on 32 vCPUs (AMD EPYC).", "phonopy, phonon spectrum and thermal properties from given force constants (64 atoms): 8 s on 4 vCPUs (AMD EPYC).", "phonopy, phonon density of states from given force constants (64 atoms): 3 s on 4 vCPUs (AMD EPYC).", "phonopy, phonon dispersion from given force constants (64 atoms): 3 s on 4 vCPUs (AMD EPYC).", "Together these used 189 vCPU-hours."]}}